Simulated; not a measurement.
{"material": "amorphous Al₆₁Mg₂₃Ca₁₆ oxynitride with 47% N", "nominal_atomic_percent": {"Al": 29.66, "Ca": 7.78, "Mg": 11.18, "N": 24.15, "O": 27.23}, "how_its_cells_were_made": "The learned potential PET-MAD-S 1.6 cooled 6 melts of about 101 atoms (starting temperature 3200 to 3700 K) at 70 to 81 K/ps, with its pressure corrected to DFT's, to 45% of their starting temperature, and then to 300 K in a few ps. VASP, in r²SCAN+rVV10 without spin, then relaxed each glass's atoms and volume at 0 K. Springs kept the hot anions from pairing. So fast a quench leaves more disorder than a real glass has, and the composition may really crystallise or unmix.", "cell": "Number 3 of 6. One cell's values scatter about the glass's.", "atoms_in_the_cell": {"Al": 28, "Ca": 8, "Mg": 12, "N": 24, "O": 26}, "structure": {"method": "A learned potential's quench, last relaxed in r²SCAN+rVV10 by our DFT code.", "cubic_cell_side_angstrom": 10.482, "positions_angstrom": {"Al": [[8.79, 6.3, 4.52], [4.42, 3.21, 9.54], [3.95, 9.9, 5.9], [5.8, 7.58, 3.3], [4.42, 2.92, 6.24], [7.43, 9.47, 8.34], [5.41, 8.03, 10.4], [9.49, 7.45, 9.72], [0.0, 8.17, 2.03], [1.23, 9.55, 7.66], [7.2, 1.44, 3.07], [9.27, 3.08, 4.27], [7.12, 3.94, 6.47], [3.29, 8.78, 3.72], [5.5, 5.73, 1.16], [2.63, 3.35, 1.02], [1.49, 6.2, 0.1], [1.29, 6.39, 5.12], [8.46, 3.33, 1.23], [10.29, 4.07, 9.49], [1.78, 3.4, 4.15], [1.58, 1.44, 9.89], [6.8, 6.61, 8.18], [7.6, 2.04, 8.95], [1.0, 9.28, 4.62], [9.33, 4.99, 6.79], [6.34, 8.23, 5.76], [2.51, 9.13, 0.87]], "Ca": [[4.15, 1.06, 3.32], [3.71, 7.33, 8.2], [0.21, 1.3, 2.23], [9.5, 1.18, 6.9], [1.93, 1.33, 6.31], [7.34, 9.92, 0.99], [8.45, 9.62, 4.3], [4.3, 0.25, 8.98]], "Mg": [[2.3, 4.39, 7.45], [4.42, 6.1, 5.39], [7.07, 4.54, 9.64], [0.84, 6.39, 7.82], [8.06, 6.75, 1.51], [6.62, 0.96, 5.98], [2.69, 6.26, 2.68], [9.33, 8.25, 6.85], [10.1, 10.07, 9.89], [5.89, 2.91, 1.18], [0.16, 5.16, 2.17], [6.15, 4.47, 3.65]], "N": [[7.14, 4.7, 1.43], [6.17, 7.67, 1.52], [6.08, 2.59, 9.71], [1.6, 7.61, 1.27], [0.11, 9.7, 6.11], [4.6, 1.14, 5.95], [0.83, 0.72, 8.42], [8.18, 7.81, 8.49], [7.51, 2.3, 7.14], [8.41, 4.48, 5.07], [3.03, 9.45, 7.37], [3.25, 2.01, 10.29], [4.78, 8.57, 4.76], [8.08, 1.59, 1.53], [10.09, 6.54, 5.94], [7.33, 9.6, 6.49], [9.25, 8.54, 0.7], [5.67, 6.32, 9.68], [10.14, 5.77, 10.33], [1.88, 7.74, 4.09], [4.73, 5.99, 3.17], [7.33, 7.4, 4.42], [7.71, 5.12, 7.73], [0.26, 4.27, 7.71]], "O": [[6.1, 9.44, 9.5], [9.68, 3.54, 2.55], [8.29, 1.58, 4.47], [2.56, 10.27, 4.61], [5.82, 2.57, 3.11], [2.37, 2.6, 2.68], [8.71, 3.28, 9.87], [0.38, 8.21, 8.6], [9.59, 6.69, 2.89], [1.29, 0.02, 0.56], [0.79, 2.92, 0.11], [6.57, 10.32, 3.22], [10.46, 9.59, 3.17], [5.62, 7.06, 6.88], [2.27, 5.86, 9.06], [8.37, 0.37, 9.06], [4.36, 4.21, 0.7], [5.53, 4.19, 5.63], [3.51, 9.63, 2.23], [3.74, 8.69, 10.15], [0.39, 2.41, 4.71], [1.33, 5.07, 3.9], [3.95, 3.49, 7.87], [2.54, 6.08, 6.37], [2.82, 3.31, 5.55], [1.95, 4.98, 1.32]]}}, "density": {"method": "The volume that VASP's r²SCAN+rVV10 gave after the learned potential's quench.", "known_error": "It was 4% from the measured density (root mean square) in 45 oxide glasses and dense films.", "g_per_cm3": 3.06}, "thermal_conductivity": {"method": "Calculated by the harmonic theory of Allen and Feldman, in r²SCAN+rVV10 without spin, by our plane-wave PAW DFT code. That relaxed the cell's atoms again at its volume, to 0.003 eV/Å, and found its force constants by perturbation theory, at 500 eV and Γ. They were interpolated to 4×4×4 wavevectors, with the long-ranged forces of the Born charges. A mode's diffusivity sums its couplings to the others by the heat flux, and we gave that sum's delta function a Gaussian's standard deviation of 1.4 meV, which is four spacings of the lower half of the modes. The modes have Bose–Einstein statistics, and the structure is frozen at every temperature. Anharmonicity, the long free paths of sound waves, any electrons' heat and a film's interfaces are left out.", "known_error": "It usually reads low, and it failed its check on films. For about 55 bulk oxide glasses at room temperature, it gave a median 0.8 of the measured value, and 0.65 to 1.1 for eight in ten. About a quarter of those were measured as diffusivities, which we multiplied by our own heat capacities. For 19 oxide and nitride films the median was 0.8 too, but that range was 0.5 to 1.6, and it predicted the changes between one laboratory's films no better than assuming none. In–Zn and In–Ga–Zn oxides read 0.45 to 0.75, and no oxide of Hf or Zr could be checked. Other temperatures are nearly unchecked, and the cold values can be much lower still, as Si₃N₄'s was at 100 K.", "at_300_k_w_per_m_k": 1.37, "along_x_y_and_z_at_300_k_w_per_m_k": [1.39, 1.26, 1.45], "by_temperature_w_per_m_k": {"100 K": 0.572, "150 K": 0.882, "200 K": 1.1, "250 K": 1.26, "300 K": 1.37, "400 K": 1.51, "500 K": 1.58, "600 K": 1.63}}, "dielectric_response": {"method": "Perturbation theory in r²SCAN+rVV10 by our DFT code, on a shifted 2×2×2 mesh, with the ions' part from the harmonic modes at Γ. One soft mode can dominate that part in a cell.", "known_error": "These weren't themselves checked against measurements. In 356 oxide cells both constants were a median 2% above those of a method in VASP, whose static constant erred by about 25% against measured oxides. That one was 1.6 to 1.8 times too high for five of nine films with much La or Zr, and only 0.4 to 0.6 of the four highest measured constants, those of Nb₂O₅, SrTa₂O₆, LaLuO₃ and a bismuth borate.", "electronic_dielectric_constant": 3.76, "static_dielectric_constant": 12.0, "mean_born_charges_e": {"Al": 2.5, "Ca": 2.37, "Mg": 1.98, "N": -2.42, "O": -2.11}}, "run_times": ["r²SCAN+rVV10 relaxation, perturbation theory with a field and Allen–Feldman sums in our DFT code (98 atoms): 401 s on 16 vCPUs (AMD EPYC)."]}